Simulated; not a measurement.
{"case": "Sc in place of Ga or In at the interface of In₀.₅Ga₀.₅As on InP(001)", "method": "The results below are calculated by density functional theory, and not measured. Each follows the name of its functional. The learned potential PET-MAD relaxed 102 starting structures. From its lowest and displacements of the best, r²SCAN in our DFT code (PAW, 500 eV, Gaussian smearing of 0.1 eV) relaxed 22 to 0.02 eV/Å on a shifted 3×3 k-mesh, and gave the listed sites' values on 7×7. The cell keeps the clean superlattice's size. HSE06, also in our DFT code, ran on the whole cell at r²SCAN's structures. Its value is its difference from r²SCAN on 2×2, added to r²SCAN's. Taking that on 2×2 with another shift instead moves the energies and shifts that are given by up to 0.01 eV. Band edges are the bulk crystal's in the same functional, placed in the cell by the potential at its atoms. For the lower density, only each region's lowest site, and any undistorted rival of a distorted one, were relaxed again by r²SCAN in a wider cell, with spin where they had it and values on 4×4. The meshes leave a change of under about 0.03 eV between the densities unresolved. A site has spin only where a moment is given. Nothing has spin–orbit coupling.", "check_against_measurements": "Eight partition energies, of B, P and As between Si or Ge and SiGe and of Be and Zn at junctions on GaAs and InP, were compared with values worked out from measured concentrations, after scaling to the measured alloy where that differed. r²SCAN had the preferred side right in all eight and missed them by 0.05 eV (root mean square), and HSE06 by 0.07 eV, against 0.12 eV for guessing no preference. Arsenic was tested only against Ge, and the values on Si are means over two ordered alloys, of which that with 25% Ge gave P no preference. No measurement tested the segregation energies to the interface itself, the shifts, the offsets, any interstitial, any other dopant or host, or any other sort of junction.", "numerical_checks": "In 13 cases at such junctions, r²SCAN single points in VASP came within 0.02 eV of our DFT code's for one segregation energy each and any shift, and a finer k-mesh moved those by up to 0.02 eV. A longer search found no lower site for that energy. In eight more, with Li, Na, Cu, Br, Tl, Pb, Sc and Cd, r²SCAN in VASP came within 0.03 eV.", "limits": "This is one ordered interface at 0 K, with one dopant atom in each cell. It has no steps, dislocations, vacancies, clusters or second phases, which can dominate a real sample, and nothing tests whether so much of the dopant would dissolve.", "interface": "Calculated figures here are r²SCAN's, unless another method is named. The cell is a coherent (001) superlattice of 28 Å of InP and 31 Å of In₀.₅Ga₀.₅As, in the zinc-blende structure, at r²SCAN's lattice constant of InP (a = 5.907 Å). The In₀.₅Ga₀.₅As is stretched by 0.3% in the plane. The In₀.₅Ga₀.₅As is an ordered stand-in for the random alloy, in which every As has two In and two Ga neighbours. Its cations have the CuAu order, along an axis in the interface's plane. At both interfaces the InP ends in In, which bonds to As. The atoms and the period were relaxed in r²SCAN from the ideal lattice's sites. No intermixed or stepped interface was tried, and there are no dislocations.", "definitions": "The segregation energy is that of the cell with Sc on the lowest site found at the interface, less that with it on the lowest found in one side's interior, both in place of Ga or In. It is negative where the dopant prefers the interface, which reaches from about 4.0 Å under the boundary to 3.0 Å over it. The boundary is the height at which InP, below, meets In₀.₅Ga₀.₅As. The energies in sites count from that lowest site at the interface. Every cell is neutral and has one dopant, so in an interior too the dopants form a sheet. Its carriers can pass to the other side, 1 to 2 nm away, so that reference isn't a bulk crystal's at a set Fermi level. The shift is the rise that the dopant gives to the bands of In₀.₅Ga₀.₅As against those of InP, from the electrostatic potential at each side's deep atoms, followed along its slope to the boundary. Only one of the cell's two interfaces is doped. An offset is the edge of In₀.₅Ga₀.₅As less that of InP. Sites that replace different atoms are compared at the chemical potentials that the crystals InP, InAs and GaAs set. It wasn't tried in place of P or As or as an interstitial, where it may lie lower.", "dopant_density_in_1e14_per_cm2": 1.43, "segregation_energy_eV": {"from the interior of InP": {"r2SCAN": -0.01, "HSE06": -0.01}, "from the interior of In₀.₅Ga₀.₅As": {"r2SCAN": -0.17, "HSE06": -0.22}}, "band_offset_shift_eV": {"r2SCAN": 0.0, "HSE06": 0.0}, "lowest_site_at_the_interface": {"relaxed_in": "r2SCAN", "place": "the third atomic layer of InP", "sort": "in place of In", "height_over_the_boundary_A": -3.7, "neighbours": "4 P at 2.56 Å", "replaces_atom": 67}, "partition_energy_eV": {"inside In₀.₅Ga₀.₅As less inside InP": {"r2SCAN": 0.15, "HSE06": 0.2}}, "band_offsets_eV": {"r2SCAN": {"clean": {"valence": 0.36, "conduction": -0.4}, "doped": {"valence": 0.36, "conduction": -0.4}}, "HSE06": {"clean": {"valence": 0.4, "conduction": -0.36}, "doped": {"valence": 0.4, "conduction": -0.36}}}, "at_a_lower_density_in_r2SCAN": {"dopant_density_in_1e14_per_cm2": 0.72, "segregation_energy_eV": {"from the interior of InP": -0.01, "from the interior of In₀.₅Ga₀.₅As": -0.16}, "band_offset_shift_eV": 0.0, "neighbours_at_the_interface": "4 P at 2.56 Å"}, "sites": [{"relaxed_in": "r2SCAN", "place": "the interior of InP", "sort": "in place of In", "height_over_the_boundary_A": -15.6, "neighbours": "4 P at 2.55 to 2.56 Å", "replaces_atom": 33, "counts_as_the_interface": false, "energy_eV": {"r2SCAN": 0.01, "HSE06": 0.01}}, {"relaxed_in": "r2SCAN", "place": "the seventh atomic layer of InP", "sort": "in place of In", "height_over_the_boundary_A": -9.7, "neighbours": "4 P at 2.56 Å", "replaces_atom": 51, "counts_as_the_interface": false, "energy_eV": {"r2SCAN": 0.01}}, {"relaxed_in": "r2SCAN", "place": "the third atomic layer of InP", "sort": "in place of In", "height_over_the_boundary_A": -3.8, "neighbours": "4 P at 2.55 Å", "replaces_atom": 65, "counts_as_the_interface": true, "energy_eV": {"r2SCAN": 0.02, "HSE06": 0.02}, "band_offset_shift_eV": {"r2SCAN": -0.01, "HSE06": 0.0}}, {"relaxed_in": "r2SCAN", "place": "the third atomic layer of InP", "sort": "in place of In", "height_over_the_boundary_A": -3.7, "neighbours": "4 P at 2.56 Å", "replaces_atom": 67, "counts_as_the_interface": true, "energy_eV": {"r2SCAN": 0.0, "HSE06": 0.0}, "band_offset_shift_eV": {"r2SCAN": 0.0, "HSE06": 0.0}}, {"relaxed_in": "r2SCAN", "place": "the first atomic layer of InP", "sort": "in place of In", "height_over_the_boundary_A": -0.9, "neighbours": "2 P at 2.55 Å and 2 As at 2.62 Å", "replaces_atom": 73, "counts_as_the_interface": true, "energy_eV": {"r2SCAN": 0.11}, "band_offset_shift_eV": {"r2SCAN": 0.0}}, {"relaxed_in": "r2SCAN", "place": "the first atomic layer of InP", "sort": "in place of In", "height_over_the_boundary_A": -0.8, "neighbours": "2 P at 2.55 Å and 2 As at 2.63 Å", "replaces_atom": 75, "counts_as_the_interface": true, "energy_eV": {"r2SCAN": 0.1}, "band_offset_shift_eV": {"r2SCAN": 0.0}}, {"relaxed_in": "r2SCAN", "place": "the interior of In₀.₅Ga₀.₅As", "sort": "in place of In", "height_over_the_boundary_A": 14.0, "neighbours": "4 As at 2.61 Å", "replaces_atom": 113, "counts_as_the_interface": false, "energy_eV": {"r2SCAN": 0.32}}, {"relaxed_in": "r2SCAN", "place": "the interior of In₀.₅Ga₀.₅As", "sort": "in place of Ga", "height_over_the_boundary_A": 14.0, "neighbours": "4 As at 2.62 Å", "replaces_atom": 115, "counts_as_the_interface": false, "energy_eV": {"r2SCAN": 0.17, "HSE06": 0.22}}], "change_in_an_electrons_potential_energy": {"about": "In r²SCAN, with the dopant on that lowest site: the median over the other atoms in slices of 4 Å, against the deep atoms of InP.", "height_over_the_boundary_A": [-26, -22, -19, -14, -10, -6, -2, 2, 6, 10, 14, 18, 22, 26, 29], "eV": [0.0, 0.0, 0.0, 0.0, 0.0, 0.0, 0.0, 0.0, 0.0, 0.0, 0.0, 0.0, 0.0, 0.0, 0.0]}, "structures": {"about": "Cartesian positions in Å, both relaxed in r²SCAN. The doped one has the lowest site at the interface, and began from PET-MAD's relaxed structure. Atoms count from 1.", "cell": [[8.3534, 0.0, 0.0], [0.0, 8.3534, 0.0], [0.0, 0.0, 59.037]], "boundary_z": 28.12, "clean": ["In 0.000 0.000 0.768", "In 4.177 4.177 0.768", "In 4.176 0.000 0.716", "In 0.000 4.177 0.716", "P 2.101 0.021 2.221", "P 6.277 4.197 2.221", "P 6.252 -0.022 2.221", "P 2.076 4.154 2.221", "In 2.088 2.088 3.721", "In 6.265 6.264 3.720", "In 2.088 6.264 3.679", "In 6.265 2.088 3.679", "P 4.186 2.090 5.176", "P 0.010 6.267 5.176", "P 4.166 6.262 5.176", "P -0.011 2.085 5.176", "In 0.000 -0.001 6.656", "In 4.176 4.176 6.656", "In 4.176 -0.001 6.651", "In 0.000 4.176 6.650", "P 2.089 0.001 8.130", "P 6.266 4.178 8.130", "P 6.264 -0.003 8.130", "P 2.087 4.174 8.130", "In 2.088 2.087 9.609", "In 6.265 6.264 9.609", "In 2.088 6.264 9.604", "In 6.264 2.088 9.604", "P 4.177 2.088 11.083", "P 0.001 6.264 11.083", "P 4.175 6.264 11.083", "P -0.002 2.087 11.083", "In -0.001 -0.001 12.560", "In 4.176 4.176 12.560", "In 4.176 -0.001 12.560", "In 0.000 4.176 12.560", "P 2.088 -0.001 14.037", "P 6.264 4.176 14.037", "P 6.265 -0.001 14.037", "P 2.088 4.176 14.037", "In 2.088 2.088 15.514", "In 6.264 6.264 15.514", "In 2.088 6.264 15.514", "In 6.264 2.088 15.514", "P 4.176 2.087 16.990", "P -0.001 6.263 16.990", "P 4.176 6.265 16.990", "P 0.000 2.089 16.990", "In -0.001 -0.001 18.465", "In 4.176 4.176 18.465", "In 4.176 -0.001 18.469", "In -0.001 4.176 18.469", "P 2.085 -0.002 19.944", "P 6.262 4.175 19.944", "P 6.267 0.001 19.944", "P 2.090 4.178 19.944", "In 2.087 2.088 21.418", "In 6.264 6.265 21.418", "In 2.088 6.265 21.423", "In 6.264 2.088 21.423", "P 4.173 2.078 22.897", "P -0.004 6.255 22.897", "P 4.178 6.275 22.898", "P 0.002 2.098 22.898", "In -0.001 0.000 24.353", "In 4.175 4.177 24.353", "In 4.176 0.000 24.395", "In -0.001 4.177 24.395", "P 2.066 -0.012 25.853", "P 6.242 4.165 25.853", "P 6.285 0.013 25.853", "P 2.109 4.189 25.853", "In 2.088 2.089 27.306", "In 6.264 6.266 27.306", "In 2.088 6.266 27.358", "In 6.265 2.089 27.358", "As 4.150 1.977 28.914", "As -0.026 6.154 28.914", "As 4.202 6.379 28.914", "As 0.026 2.202 28.914", "In -0.002 0.001 30.340", "In 4.175 4.178 30.341", "Ga 4.175 0.001 30.397", "Ga -0.001 4.178 30.397", "As 2.157 -0.106 31.833", "As 6.334 4.071 31.833", "As 6.193 0.108 31.834", "As 2.017 4.284 31.834", "In 2.087 2.089 33.274", "In 6.263 6.266 33.274", "Ga 2.087 6.266 33.320", "Ga 6.264 2.090 33.320", "As 4.248 2.003 34.763", "As 0.071 6.180 34.763", "As 4.103 6.353 34.763", "As -0.073 2.176 34.763", "In -0.001 0.001 36.225", "In 4.175 4.178 36.225", "Ga 4.176 0.001 36.231", "Ga -0.001 4.178 36.231", "As 2.169 -0.085 37.693", "As 6.346 4.092 37.693", "As 6.182 0.087 37.693", "As 2.005 4.264 37.694", "In 2.087 2.089 39.156", "In 6.264 6.266 39.156", "Ga 2.087 6.266 39.161", "Ga 6.264 2.089 39.162", "As 4.258 2.006 40.624", "As 0.081 6.183 40.624", "As 4.094 6.350 40.624", "As -0.083 2.173 40.624", "In -0.001 0.001 42.090", "In 4.176 4.178 42.090", "Ga 4.175 0.001 42.090", "Ga -0.001 4.178 42.090", "As 2.171 -0.082 43.555", "As 6.347 4.094 43.555", "As 6.181 0.084 43.555", "As 2.004 4.261 43.555", "In 2.088 2.089 45.021", "In 6.264 6.266 45.021", "Ga 2.088 6.266 45.021", "Ga 6.265 2.089 45.021", "As 4.260 2.006 46.486", "As 0.083 6.183 46.486", "As 4.093 6.348 46.487", "As -0.084 2.171 46.487", "In -0.001 0.000 47.954", "In 4.176 4.177 47.954", "Ga 4.176 0.000 47.950", "Ga -0.001 4.177 47.950", "As 2.174 -0.081 49.417", "As 6.350 4.095 49.417", "As 6.178 0.083 49.417", "As 2.002 4.259 49.417", "In 2.088 2.089 50.886", "In 6.265 6.266 50.885", "Ga 2.088 6.265 50.879", "Ga 6.265 2.089 50.880", "As 4.263 2.015 52.348", "As 0.086 6.192 52.348", "As 4.090 6.338 52.348", "As -0.087 2.161 52.348", "In 0.000 0.000 53.837", "In 4.177 4.176 53.837", "Ga 4.176 0.000 53.791", "Ga 0.000 4.176 53.791", "As 2.195 -0.071 55.278", "As 6.372 4.106 55.278", "As 6.158 0.070 55.277", "As 1.981 4.247 55.277", "In 2.088 2.088 56.770", "In 6.265 6.265 56.770", "Ga 2.088 6.264 56.714", "Ga 6.265 2.088 56.714", "As 4.289 2.114 58.197", "As 0.112 6.291 58.197", "As 4.064 6.239 58.197", "As -0.112 2.062 58.197"], "doped": ["In 0.011 -0.014 0.762", "In 4.188 4.163 0.762", "In 4.188 -0.014 0.709", "In 0.011 4.163 0.709", "P 2.112 0.007 2.214", "P 6.289 4.184 2.214", "P 6.263 -0.036 2.214", "P 2.087 4.141 2.214", "In 2.099 2.074 3.714", "In 6.276 6.251 3.714", "In 2.099 6.251 3.671", "In 6.276 2.074 3.671", "P 4.198 2.076 5.168", "P 0.021 6.253 5.168", "P 4.177 6.247 5.168", "P 0.001 2.071 5.168", "In 0.011 -0.015 6.647", "In 4.187 4.162 6.647", "In 4.187 -0.015 6.642", "In 0.011 4.162 6.642", "P 2.100 -0.013 8.121", "P 6.277 4.164 8.120", "P 6.274 -0.018 8.121", "P 2.098 4.159 8.120", "In 2.099 2.073 9.599", "In 6.276 6.250 9.599", "In 2.099 6.250 9.594", "In 6.276 2.073 9.594", "P 4.188 2.073 11.072", "P 0.012 6.250 11.073", "P 4.186 6.249 11.072", "P 0.010 2.073 11.073", "In 0.011 -0.015 12.549", "In 4.187 4.161 12.549", "In 4.187 -0.015 12.548", "In 0.011 4.161 12.549", "P 2.100 -0.015 14.024", "P 6.275 4.161 14.025", "P 6.275 -0.015 14.024", "P 2.099 4.161 14.025", "In 2.100 2.072 15.501", "In 6.275 6.250 15.501", "In 2.100 6.250 15.501", "In 6.275 2.072 15.501", "P 4.187 2.072 16.978", "P 0.011 6.252 16.975", "P 4.188 6.252 16.978", "P 0.011 2.071 16.975", "In 0.011 -0.015 18.454", "In 4.188 4.162 18.452", "In 4.188 -0.015 18.459", "In 0.011 4.162 18.446", "P 2.097 -0.016 19.932", "P 6.279 4.161 19.923", "P 6.279 -0.013 19.932", "P 2.097 4.164 19.923", "In 2.098 2.080 21.402", "In 6.278 6.245 21.402", "In 2.098 6.245 21.407", "In 6.278 2.080 21.407", "P 4.186 2.057 22.882", "P 0.009 6.244 22.887", "P 4.191 6.269 22.882", "P 0.014 2.083 22.887", "In 0.012 -0.013 24.355", "In 4.189 4.163 24.328", "Sc 4.189 -0.013 24.384", "In 0.012 4.164 24.383", "P 2.084 -0.029 25.846", "P 6.254 4.154 25.840", "P 6.293 0.005 25.846", "P 2.124 4.175 25.840", "In 2.097 2.075 27.296", "In 6.282 6.255 27.296", "In 2.093 6.250 27.351", "In 6.287 2.080 27.351", "As 4.165 1.966 28.903", "As -0.016 6.139 28.911", "As 4.214 6.367 28.903", "As 0.042 2.195 28.912", "In 0.013 -0.010 30.331", "In 4.191 4.167 30.329", "Ga 4.190 -0.009 30.386", "Ga 0.014 4.168 30.396", "As 2.172 -0.116 31.824", "As 6.347 4.061 31.827", "As 6.208 0.098 31.824", "As 2.035 4.275 31.827", "In 2.103 2.078 33.265", "In 6.279 6.257 33.266", "Ga 2.103 6.257 33.312", "Ga 6.279 2.078 33.312", "As 4.263 1.993 34.755", "As 0.087 6.171 34.755", "As 4.119 6.343 34.755", "As -0.058 2.166 34.755", "In 0.015 -0.008 36.217", "In 4.191 4.168 36.217", "Ga 4.191 -0.008 36.224", "Ga 0.015 4.168 36.223", "As 2.185 -0.094 37.686", "As 6.361 4.082 37.686", "As 6.198 0.077 37.686", "As 2.021 4.254 37.686", "In 2.103 2.080 39.149", "In 6.280 6.256 39.149", "Ga 2.103 6.257 39.154", "Ga 6.280 2.080 39.154", "As 4.273 1.997 40.617", "As 0.097 6.173 40.617", "As 4.110 6.340 40.617", "As -0.067 2.163 40.617", "In 0.014 -0.009 42.083", "In 4.191 4.168 42.083", "Ga 4.191 -0.008 42.083", "Ga 0.015 4.168 42.083", "As 2.186 -0.092 43.548", "As 6.363 4.084 43.548", "As 6.196 0.074 43.548", "As 2.020 4.251 43.548", "In 2.102 2.079 45.014", "In 6.279 6.256 45.014", "Ga 2.102 6.256 45.014", "Ga 6.279 2.079 45.014", "As 4.274 1.997 46.479", "As 0.097 6.173 46.480", "As 4.107 6.337 46.480", "As -0.070 2.160 46.480", "In 0.013 -0.010 47.948", "In 4.190 4.167 47.948", "Ga 4.190 -0.010 47.943", "Ga 0.013 4.167 47.943", "As 2.187 -0.092 49.411", "As 6.364 4.084 49.411", "As 6.192 0.071 49.411", "As 2.015 4.248 49.411", "In 2.101 2.078 50.879", "In 6.277 6.254 50.879", "Ga 2.101 6.254 50.873", "Ga 6.277 2.077 50.873", "As 4.275 2.004 52.342", "As 0.098 6.181 52.341", "As 4.103 6.326 52.341", "As -0.074 2.149 52.341", "In 0.012 -0.012 53.831", "In 4.189 4.165 53.831", "Ga 4.188 -0.012 53.784", "Ga 0.012 4.165 53.784", "As 2.207 -0.082 55.271", "As 6.384 4.094 55.271", "As 6.170 0.057 55.271", "As 1.993 4.234 55.271", "In 2.100 2.076 56.765", "In 6.276 6.252 56.765", "Ga 2.100 6.252 56.707", "Ga 6.276 2.076 56.707", "As 4.300 2.101 58.191", "As 0.124 6.278 58.191", "As 4.075 6.225 58.191", "As -0.101 2.048 58.191"]}, "run_times": ["r²SCAN relaxation in our DFT code, 23 runs (160 atoms): 236 to 781 s each on 16 vCPUs (AMD EPYC, Intel Xeon).", "search of the dopant's sites with the learned potential PET-MAD (160 atoms): 243 s on 16 vCPUs (AMD EPYC).", "r²SCAN single point in our DFT code, 12 runs (2 to 160 atoms): 6 to 115 s each on 16 vCPUs (AMD EPYC).", "r²SCAN single point in our DFT code, 9 runs (160 atoms): 435 to 602 s each on 32 vCPUs (AMD EPYC).", "HSE06 single point in our DFT code, 10 runs (160 atoms): 157 to 208 s each on 32 vCPUs (AMD EPYC).", "HSE06 single point in our DFT code, 2 runs (2 atoms): 9 to 14 s each on 16 vCPUs (AMD EPYC).", "r²SCAN relaxation in our DFT code, 4 runs (320 atoms): 201 to 568 s each on 32 vCPUs (AMD EPYC).", "r²SCAN single point in our DFT code, 4 runs (320 atoms): 320 to 1,268 s each on 60 vCPUs (AMD EPYC, Intel Xeon).", "r²SCAN band edges of a bulk crystal in our DFT code, 4 runs (2 to 8 atoms): 5 to 19 s each on 16 vCPUs (AMD EPYC).", "HSE06 band edges of a bulk crystal in our DFT code, 2 runs (2 to 8 atoms): 9 to 37 s each on 16 vCPUs (AMD EPYC)."]}